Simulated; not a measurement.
{"formula": "HoRh4B4", "space_group": "P4_2/nmc", "property": "electric field gradients and quadrupole couplings", "method": {"name": "r²SCAN", "program": "our DFT code", "known_error": "In our tests on 74 crystals, 83 quadrupole couplings of various elements lay typically 10% from the measured ones, and within 25% four times in five, though small ones can be far off."}, "notes": ["The gradients are for atoms at rest. Vzz is the tensor's principal value of largest size. A coupling is the size of eQVzz/h, for the isotope's tabulated quadrupole moment Q (Stone, IAEA, INDC(NDS)-0833, 2021).", "In our tests on five metals of lanthanides with 4f in the core, each relaxed in both codes, our DFT code's and VASP's gradients at atoms other than the lanthanide and Pt differed by up to a quarter, and small ones and their asymmetries by more.", "Any hyperfine field from the 4f moments of Ho is left out.", "The remaining notes are on the crystal's structure and ground state.", "Ho is calculated as trivalent, with its 4f electrons held in the core, so their moment and levels are left out. Its PAW file is pslibrary's, regenerated with an added f projector that was set by agreement with VASP."], "caution": "Some of these results are doubtful; see the notes after them.", "values": {"sites": {"Ho": {"Vzz_1e21_V_per_m2": null}, "Rh": {"Vzz_1e21_V_per_m2": -3.02, "asymmetry": 0.51}, "B": {"Vzz_1e21_V_per_m2": -0.42, "asymmetry": 0.46, "Vzz_axis": "at 22° to its shortest bond (to B)", "isotope": "11B", "quadrupole_coupling_size_MHz": 0.416, "highest_NQR_line_MHz": 0.215}}}, "structure": {"origin_choice": 2, "cell": {"a": 5.3, "c": 7.398}, "sites": [["Ho", "2a", 0.75, 0.25, 0.75], ["Rh", "8g", 0.25, 0.5015, 0.6041], ["B", "8g", 0.25, 0.0801, 0.8995]], "relaxed_in": "r²SCAN", "starting_structure": "a calculated one from the Materials Project"}, "ground_state": {"method": "r²SCAN", "program": "our DFT code", "energy_above_hull_meV_per_atom": 16, "magnetic_order_without_4f_moments": "none"}, "notes_on_the_results": {"notes": ["In 10²¹ V/m², Vzz comes out as −13.4 (asymmetry 0.00) at Ho. That isn't given as a value, since the 4f electrons are frozen as a round shell, which leaves out their own gradient.", "By Löwdin's projections, B's p orbital along the axis of Vzz holds 0.87 electrons, and the two across it 0.84 each on average. These counts move charge from anions to cations, so they compare only between sites with like neighbours, and to about 0.03 electron. In our tests an imbalance of under 0.2 electron followed the gradient poorly.", "At Rh, a coarser mesh of k-points may change the gradient by up to a quarter, or by 0.04 × 10²¹ V/m² where it is small."]}, "run_times": {"this_property": ["Our DFT code, r²SCAN single point with electric field gradients, 2 runs (18 atoms): 9 s (490 k-points) and 15 s (864 k-points) on 16 vCPUs (AMD EPYC).", "Our DFT code, r²SCAN single point (18 atoms, 490 k-points): 11 s on 16 vCPUs (AMD EPYC).", "Together these used 9.3 vCPU-minutes."]}}